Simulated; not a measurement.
{"formula": "K4La3UTe8", "space_group": "R-3m", "property": "magnetic ordering temperature, exchange couplings and magnons", "method": {"name": "r²SCAN linear response, with a classical Monte Carlo", "program": "The DFT code and UppASD 6.0.2", "known_error": "Our tests had too few crystals with such spins to give its error."}, "notes": ["These values belong to the calculated collinear order, which may well not be the real one, and another order would have others.", "The spins are turned slightly, with all the electrons free to relax, and the energy is mapped on E = −Σ J e·e over pairs of unit vectors, so a positive J favours parallel spins.", "The response is on a k-mesh of 64 points, with 172 empty bands and a smearing of 0.05 eV.", "The Curie–Weiss temperature is much rougher than an ordering temperature, and can have the wrong sign where couplings compete.", "With the same couplings, quantum spins S would have mean-field and Curie–Weiss temperatures (S + 1)/S times as large as these classical ones.", "The remaining notes are on the crystal's structure and ground state.", "A partly filled 5f shell has several states in r²SCAN, and a calculation can end in one that is up to 0.1 eV per atom above the lowest, with another gap and another ranking of the magnetic orders.", "The ground state's moments on uranium are the spins alone, without the orbital moments that spin–orbit coupling brings. The real moments on uranium, and their order, may be quite different, or they may vanish.", "The ground state's two gaps alone don't show whether spin–orbit coupling has inverted the bands.", "With moments on an open 5f shell, the gap in r²SCAN+rVV10 was typically one to two thirds of HSE06's in our tests, both without spin–orbit coupling, which may narrow them.", "With spin–orbit coupling a gap in r²SCAN+rVV10 is usually too narrow, unless the bands are inverted, so it needn't be nearer the real one than the gap without.", "r²SCAN+rVV10 can choose the wrong magnetic order, or give one to a crystal that really has none."], "caution": "Some of these results are doubtful; see the notes after them.", "structure": {"cell": {"a": 9.33, "c": 24.243}, "sites": [["K", "3a", 0, 0, 0], ["K", "9e", 0.5, 0, 0], ["La", "9d", 0.5, 0, 0.5], ["U", "3b", 0, 0, 0.5], ["Te", "6c", 0, 0, 0.2405], ["Te", "18h", 0.1649, 0.8351, 0.5732]], "relaxed_in": "r²SCAN+rVV10", "starting_structure": "a calculated one from the Alexandria database"}, "values": {"curie_temperature_K": null}, "ground_state": {"method": "r²SCAN+rVV10", "program": "dft", "energy_above_hull_meV_per_atom": 0, "magnetic_order": "ferromagnetic", "kind_of_order_is_decided_in_this_method": false}, "notes_on_the_results": {"notes": ["Because of the f moments of U, none of the figures below is given as a value.", "In this calculation it is an insulator. Its spins are U 3.00 μB, with what they induce around them. Spin–orbit coupling is left out, and the functional describes the f moments of U badly, so what follows may be far from the truth.", "The chief couplings in meV, each with the first atom's number of such neighbours: U–U +0.09 (6 at 9.33 Å).", "All of one atom's couplings add up to: U +0.47 meV. The model fades them out between 7 and 14 Å, and each sum is of the faded ones, though the chief couplings are given whole.", "In the model this order is stable against every small turn, so no spiral, canting or other order lies lower.", "In a classical Monte Carlo (UppASD) it orders at 1.3 K, against 1.8 K in mean field. The order's stiffness depends on distant couplings, which fade out of the model between 7 and 14 Å, so the Monte Carlo's figure is rough. The Curie–Weiss temperature is +1.8 K for these classical spins.", "Magnons, by UppASD's linear spin-wave theory without anisotropy: their band is 0.45 meV wide, and the stiffness D of ħω = Dq² is 3.3 meV Å², the geometric mean of three principal values that run from 0.89 to 6.4. That is an exchange stiffness A of 0.01 pJ/m. But the long waves depend too much on distant couplings for that to be given as a value.", "In our tests this response put near neighbours' couplings up to about 4 meV too far in favour of the order that it started from. With couplings as weak as these, that can decide whether the order is stable, and raise its temperature and its magnons' energies and speeds.", "The remaining notes are on the crystal's structure and ground state.", "The magnetic order is undecided, since the lowest states are too close to rank with confidence.", "The gap depends on the order: in r²SCAN+rVV10 and on the same k-points, another state, with opposed spins and no net moment, has a gap that is 0.05 eV wider.", "The magnetic order is in doubt, since the runs that ranked the orders may have filled the orbitals differently."]}, "run_times": {"this_property": ["r²SCAN single point (16 atoms, 3×3×3 k-mesh, spin-polarised, light settings): 98 s on 4 vCPUs (Intel Xeon).", "r²SCAN single point with exchange couplings (16 atoms, 4×4×4 k-mesh, spin-polarised): 8.4 min on 32 vCPUs (Intel Xeon).", "UppASD, classical Heisenberg Monte Carlo temperature scan with the model's ground state and spin waves (1 spin and 9 couplings per cell, supercells of some thousands of spins): 15 s on 16 vCPUs (Intel Xeon).", "Together these used 4.7 vCPU-hours."]}}